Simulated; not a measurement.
{"formula": "CaRhSn", "space_group": "P4/nmm", "property": "relaxed structure and formation energy", "method": {"name": "r²SCAN", "program": "dft", "known_error": "On alloys and other crystals with few anions or none in our tests, it missed measured formation enthalpies by 0.05 eV per atom and volumes by 1.5% on average. Its competing phases and elements may have used any of our builds. Put on one zero, their energies agreed within 0.13 meV per atom in nine of ten, but about one magnetic run in fifty ended in another state."}, "notes": ["A learned potential took the relaxation's first steps, and DFT finished it. No distortion of lower symmetry was looked for, except any that an order of spins or orbitals brings, so the crystal may be unstable against one.", "The values with spin–orbit coupling rest on a further run, with no atom moved. All the others leave it out.", "The hull is built from a list of measured and predicted phases of these elements, in the same method. Most of those were relaxed by a learned potential and then loosely by DFT, which in a few left the potential's cell as it was.", "In our tests the cohesive energies of 22 transition metals missed by 0.4 eV per atom on average, and a compound carries its elements' errors in proportion.", "The states at the Fermi level are averaged over about 0.1 eV.", "The formation energy is relative to fcc Ca, fcc Rh and grey Sn.", "r²SCAN puts grey tin, the reference for Sn, about 0.1 eV per atom too far below white tin, the metal (against the real difference in Mehl et al., arXiv:2010.07168). So a metal's formation energy can be about 0.1 eV too high for each Sn atom, as our fit to measured intermetallics also finds, with a wide scatter. That changes its energy above the hull only where elemental Sn is a competing phase."], "structure": {"origin_choice": 2, "cell": {"a": 4.447, "c": 7.047}, "sites": [["Ca", "2c", 0.25, 0.25, 0.3089], ["Rh", "2a", 0.75, 0.25, 0], ["Sn", "2c", 0.25, 0.25, 0.7901]], "relaxed_in": "r²SCAN", "before_relaxation": {"source": "a calculated one from the Alexandria database", "space_group": "P4/nmm", "origin_choice": 2, "cell": {"a": 4.463, "c": 7.081}, "sites": [["Ca", "2c", 0.25, 0.25, 0.3098], ["Rh", "2a", 0.75, 0.25, 0], ["Sn", "2c", 0.25, 0.25, 0.7862]]}}, "values": {"formation_energy_eV_per_atom": -0.733, "energy_above_hull_meV_per_atom": 18, "cohesive_energy_eV_per_atom": 4.33, "band_gap_eV": 0.0, "states_at_fermi_level_per_eV_per_atom": 0.59, "unenhanced_sommerfeld_coefficient_mJ_per_K2_per_mol_of_atoms": 1.39, "density_g_per_cm3": 6.24, "volume_Å3_per_atom": 23.23, "magnetic_order": "none", "formation_energy_with_spin_orbit_eV_per_atom": -0.731, "band_gap_with_spin_orbit_eV": 0.0, "states_at_fermi_level_with_spin_orbit_per_eV_per_atom": 0.59, "dimensions_of_bonding": 3, "is_polar": false, "nearest_neighbours_Å": {"Rh–Sn": 2.67, "Ca–Rh": 3.11}, "neighbours": {"Ca": "4 Rh at 3.11 Å and 5 Sn (4 at 3.22 and 1 at 3.39 Å) [1 more Sn at 3.66 Å]", "Rh": "4 Sn at 2.67 Å, 4 Ca at 3.11 Å and 4 Rh at 3.14 Å", "Sn": "4 Rh at 2.67 Å and 5 Ca (4 at 3.22 and 1 at 3.39 Å) [1 more Ca at 3.66 Å]"}, "lowest_mixture_of_other_formulas": [{"formula": "Ca3Rh2Sn2", "space_group": "Pbcm", "share_of_atoms": 0.5, "formation_energy_eV_per_atom": -0.76, "structure_is_from": "Alexandria"}, {"formula": "Ca4Rh7Sn6", "space_group": "Im-3m", "share_of_atoms": 0.405, "formation_energy_eV_per_atom": -0.672, "structure_is_by_analogy": true}, {"formula": "CaRhSn2", "space_group": "Cmcm", "share_of_atoms": 0.095, "formation_energy_eV_per_atom": -0.697, "structure_is_from": "the Materials Project"}], "energy_above_that_mixture_meV_per_atom": -14}, "notes_on_the_results": {"notes": ["The crystal lies 18 meV per atom above another structure of this formula, one from OQMD in space group Pnma. That structure has a formation energy of −0.751 eV per atom and 21.9 Å³ per atom, and is listed with 12 atoms in its primitive cell. On its own mesh of k-points, that structure's gap is zero in r²SCAN.", "No lower state came from starting with parallel or opposed spins."]}, "run_times": {"relaxation_and_ground_state": ["The learned potential PET-MAD, first guess at the structure, which DFT may not use (6 atoms): 24 s on 4 vCPUs (AMD EPYC).", "r²SCAN single point, 11 runs: from 6 s (6 atoms, 216 k-points, light settings) to 20 s (12 atoms, 128 k-points, spin-polarised, light settings) on 4 vCPUs (AMD EPYC), summing to 2.1 min.", "r²SCAN single point (12 atoms, 108 k-points, spin-polarised, light settings): 10 s on 16 vCPUs (AMD EPYC).", "r²SCAN relaxation (6 atoms, 294 k-points, 4 steps): 11 s on 4 vCPUs (AMD EPYC).", "r²SCAN single point with band energies (6 atoms, 384 k-points, bands at 165 k-points): 13 s on 4 vCPUs (AMD EPYC).", "r²SCAN single point with density of states (6 atoms, 128 k-points, 1,024-point k-mesh for the density of states): 11 s on 4 vCPUs (AMD EPYC).", "r²SCAN+SOC single point with density of states (6 atoms, 128 k-points, 1,024-point k-mesh for the density of states): 16 s on 16 vCPUs (AMD EPYC).", "Together these used 19 vCPU-minutes."]}}